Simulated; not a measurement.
{"formula": "K5O2Cl", "space_group": "I4/mcm", "property": "refractive index and optical absorption", "method": {"name": "r²SCAN by independent particles, moved to HSE06's gap, without excitons, local fields, phonons or spin–orbit coupling", "program": "dft", "known_error": "In our tests on 54 crystals with direct gaps over 1.2 eV, it missed the refractive index measured below the gap by 3% on average, while Abbe numbers were about a quarter too high, and absorption near the edge was often only half the measured."}, "notes": ["The onsets share the error of HSE06's gap. In our tests on 150 semiconductors to which it gave 1 to 4 eV, HSE06 missed the measured gap by 0.3 eV on average, and was up to about 1 eV too narrow in ionic ones.", "The remaining notes are on the crystal's structure and ground state.", "The gap in r²SCAN is typically 20 to 30% too narrow, by our tests."], "structure": {"cell": {"a": 7.518, "c": 13.448}, "sites": [["K", "4c", 0, 0, 0], ["K", "16l", 0.1444, 0.6444, 0.1125], ["O", "8h", 0.337, 0.837, 0], ["Cl", "4a", 0, 0, 0.25]], "relaxed_in": "r²SCAN", "starting_structure": "a calculated one from the Open Quantum Materials Database"}, "values": {"refractive_index_at_long_wavelengths": 1.69, "electronic_permittivity": 2.85, "refractive_index_at_589_nm": 1.79, "refractive_index_at_589_nm_by_polarisation": {"across c": 1.76, "along c": 1.84}, "birefringence_at_long_wavelengths": 0.077, "birefringence_at_589_nm": 0.084, "abbe_number": null, "onset_of_direct_absorption_at_1_per_μm_eV": 2.31, "onset_above_band_gap_eV": 0.03, "onset_of_direct_absorption_at_10_per_μm_eV": 3.39, "direct_absorption_at_589_nm_per_μm": 0, "efficiency_of_an_ideal_solar_cell_0.5_μm_thick_by_direct_absorption_percent": 15.3}, "ground_state": {"method": "r²SCAN", "program": "dft", "energy_above_hull_meV_per_atom": 35, "magnetic_order": "none"}, "notes_on_the_results": {"notes": ["Every transition is moved up by 0.81 eV, which makes the least direct gap 2.28 eV, as in HSE06. That is also its band gap.", "The transition across r²SCAN's least direct gap, at Γ, is weak: its Kane energy 2|p|²/m is 0.58 eV, as a mean over polarisations (0.87 across c and 0.00 along c). That is summed over the 2 transitions within about 0.03 eV of the lowest. No transition at that point up to 3.0 eV higher has a mean Kane energy of 1 eV.", "Some polarisation reaches 1 per μm at 2.29 eV, and at 2.82 eV all of them do, a spread of 0.52 eV. By axis, it is first reached at 2.29 eV across c and 2.82 eV along c.", "Up to 9 eV, the mean ε₂, smoothed by 0.1 eV, has peaks of 1.4 at 3.6 eV, 1.5 at 6.1 eV and 2.4 at 7.8 eV.", "The mean index rises by 0.0814 from 656 to 486 nm, for an Abbe number of 9.7, which doesn't count, since the crystal absorbs at or near those wavelengths.", "Sunlight (AM1.5G) offers 9.3 mA/cm² above the band gap of 2.28 eV, of which a film 500 nm thick on a mirror, with no reflection at its front, absorbs 8.4. With only the radiative loss of a perfect absorber with that gap, a film's efficiency would be 15.3%."]}, "run_times": {"this_property": ["HSE06 single point with band energies (16 atoms, 75 k-points, bands at 5 k-points): 61 s on 16 vCPUs (Intel Xeon).", "r²SCAN single point with independent-particle optics (16 atoms, 75 k-points, 135 bands, k·p interpolation between the k-points): 73 s on 4 vCPUs (Intel Xeon).", "r²SCAN single point with independent-particle optics (16 atoms, 75 k-points, 1 k-point for the optics, 24 empty bands): 25 s on 4 vCPUs (Intel Xeon).", "Together these used 23 vCPU-minutes."]}}